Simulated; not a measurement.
{"formula": "Ni2(SO4)3", "space_group": "C2/c", "property": "relaxed structure and formation energy", "method": {"name": "r²SCAN+U (U = 2.4 eV on Ni)", "program": "dft", "known_error": "On oxides and halides with a U in our tests, it missed measured formation enthalpies by 0.03 eV per atom and volumes by 1% on average. Its competing phases and elements may have used any of our builds. Put on one zero, their energies agreed within 0.13 meV per atom in nine of ten, but about one magnetic run in fifty ended in another state."}, "notes": ["A learned potential took the relaxation's first steps, and DFT finished it. No distortion of lower symmetry was looked for, except any that an order of spins or orbitals brings, so the crystal may be unstable against one.", "The hull is built from a list of measured and predicted phases of these elements, in the same method. Most of those were relaxed by a learned potential and then loosely by DFT, which in a few left the potential's cell as it was.", "The energies of the metals with a U, and of O₂, F₂ and Cl₂, each have a shift that is fitted to measured formation enthalpies.", "A label such as S1 counts that element's sites, in the structure's order.", "The formation energy is relative to Ni's fitted energy, orthorhombic S₈ and O₂'s fitted energy.", "r²SCAN+U can choose the wrong magnetic order, or give one to a crystal that really has none."], "caution": "Some of these results are doubtful; see the notes after them.", "structure": {"cell": {"a": 12.676, "b": 7.915, "c": 8.786, "beta": 114.26}, "sites": [["Ni", "8f", 0.1265, 0.2514, 0.0183], ["S", "4e", 0, 0.0758, 0.25], ["S", "8f", 0.1465, 0.3665, 0.6716], ["O", "8f", 0.0217, 0.3711, 0.6191], ["O", "8f", 0.0744, 0.182, 0.1989], ["O", "8f", 0.0731, 0.0346, 0.8895], ["O", "8f", 0.1913, 0.4688, 0.1471], ["O", "8f", 0.1803, 0.2417, 0.5769], ["O", "8f", 0.2026, 0.3296, 0.8558]], "relaxed_in": "r²SCAN+U (U = 2.4 eV on Ni)", "before_relaxation": {"source": "a calculated one from the Materials Project", "space_group": "C2/c", "cell": {"a": 12.905, "b": 8.492, "c": 8.705, "beta": 114.92}, "sites": [["Ni", "8f", 0.126, 0.2503, 0.0183], ["S", "4e", 0, 0.0508, 0.25], ["S", "8f", 0.146, 0.3956, 0.6797], ["O", "8f", 0.0223, 0.3712, 0.6197], ["O", "8f", 0.0603, 0.1527, 0.1773], ["O", "8f", 0.0864, 0.0461, 0.8843], ["O", "8f", 0.1743, 0.4339, 0.1879], ["O", "8f", 0.188, 0.3155, 0.5681], ["O", "8f", 0.2038, 0.3331, 0.8594]]}}, "values": {"formation_energy_eV_per_atom": -1.263, "energy_above_hull_meV_per_atom": 127, "band_gap_eV": 0.0, "states_at_fermi_level_per_eV_per_atom": 0.27, "unenhanced_sommerfeld_coefficient_mJ_per_K2_per_mol_of_atoms": 0.65, "density_g_per_cm3": 3.35, "volume_Å3_per_atom": 11.82, "magnetic_order": "antiferromagnetic", "kind_of_order_is_decided_in_this_method": false, "net_moment_μB_per_formula_unit": 0.0, "dimensions_of_bonding": 3, "is_polar": false, "nearest_neighbours_Å": {"S–O": 1.46, "Ni–O": 2.0}, "neighbours": {"Ni": "6 O at 2.00 to 2.12 Å [NiO₆ octahedron, angles 78 to 96°]", "S1 and S2": "4 O at 1.46 to 1.50 Å", "O1, O2, O3 and O4": "1 S at 1.46 to 1.48 Å and 1 Ni at 2.00 to 2.04 Å (S–O–Ni 137 to 157°)", "O5": "1 S at 1.46 Å", "O6": "1 S at 1.50 Å and 2 Ni at 2.09 and 2.12 Å"}, "shortest_distances_of_other_pairs_Å": {"Ni–Ni": 3.28}, "lowest_mixture_of_other_formulas": [{"formula": "NiS2O7", "space_group": "P2_1", "share_of_atoms": 0.588, "formation_energy_eV_per_atom": -1.45, "structure_is_from": "our own calculations"}, {"formula": "NiSO4", "space_group": "Cmcm", "share_of_atoms": 0.353, "formation_energy_eV_per_atom": -1.521, "structure_is_from": "the Materials Project"}, {"formula": "O2", "share_of_atoms": 0.059}], "energy_above_that_mixture_meV_per_atom": 127}, "notes_on_the_results": {"notes": ["The states at the Fermi level are averaged over about 0.1 eV. Its bands overlap so little that this average may be what gives it most of them, so they and the Sommerfeld coefficient are only rough.", "The crystal's relaxation moved far from the starting structure.", "Through its 6 O, Ni shares an edge with 1 Ni, and corners with 6 S. Through its 4 O, each S shares corners with 4 Ni.", "Another structure of this formula, one from the Materials Project in space group R-3, lies 47 meV per atom below the crystal. That structure has a formation energy of −1.310 eV per atom and 12.3 Å³ per atom, and is listed with 34 atoms in its primitive cell. On its own mesh of k-points, that structure's gap is 0.5 eV in r²SCAN+U (a full calculation may find another magnetic order, and a gap that differs by about 1 eV).", "The magnetic order is undecided, since the lowest states are too close to rank with confidence.", "Occupations of the d shells' natural orbitals, out of 1 for each spin, with U = 2.4 eV on Ni: Ni, majority 1.00 × 3, 0.99 × 2 and minority 1.00, 0.99, 0.97, 0.12, 0.11.", "The electrons with a U may settle in several states, and this is the lowest that a search found in this cell.", "Any gap is under 0.05 eV, as the valence and conduction bands touch or nearly do. They are at most 0.04 eV apart.", "The crystal comes out as a metal with its U, which suits insulators: a U favours moments, and an order of charges or orbitals that would open a gap can be missed."]}, "run_times": {"relaxation_and_ground_state": ["The learned potential PET-OMat, first guess at the structure, which DFT may not use (34 atoms): 14 s on 4 vCPUs (Intel Xeon).", "r²SCAN+U single point, 25 runs: from 9 s (34 atoms, 48 k-points, light settings) to 4.2 min (34 atoms, 280 k-points, spin-polarised) on 16 vCPUs, summing to 16 min.", "r²SCAN+U search for the lowest filling of the orbitals (34 atoms, 9 k-points, spin-polarised, light settings): 3.6 min on 4 vCPUs (Intel Xeon).", "r²SCAN+U search for the lowest filling of the orbitals (68 atoms, 4 k-points, spin-polarised, light settings): 34 s on 16 vCPUs (AMD EPYC).", "r²SCAN+U relaxation, 8 runs: from 28 s (34 atoms, 100 k-points, 6 steps) to 9.7 min (34 atoms, 96 k-points, spin-polarised, 10 steps) on 16 vCPUs, summing to 26 min.", "r²SCAN+U single point with band energies, 2 runs (68 atoms, 120 k-points, spin-polarised): 83 s (bands at 30 k-points) and 3.6 min (bands at 121 k-points) on 16 vCPUs (AMD EPYC).", "Together these used 13 vCPU-hours."]}}